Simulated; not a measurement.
{"formula": "SrEuAg2Te2F2", "space_group": "P4mm", "property": "refractive index and optical absorption", "method": {"name": "r²SCAN by independent particles, moved to HSE06's gap, without excitons, local fields, phonons or spin–orbit coupling", "program": "dft", "known_error": "In our test on PbTe, whose gap spin–orbit coupling nearly closes, this method falsely made it a solar cell of 28% efficiency."}, "notes": ["Spin–orbit coupling, which is left out, may change the gap and this spectrum.", "The onsets share the error of HSE06's gap. In our tests on three rock-salt chalcogenides of divalent europium, HSE06's gap was 1 to 1.5 eV narrower than the measured one, and we have no test on its other compounds.", "The remaining notes are on the crystal's structure and ground state.", "r²SCAN can make the volume of a compound of divalent Eu 5% too small.", "r²SCAN puts europium's filled 4f states too high, so the real gap may be much wider than r²SCAN's.", "The ground state's two gaps alone don't show whether spin–orbit coupling has inverted the bands.", "With spin–orbit coupling a gap in r²SCAN is usually too narrow, unless the bands are inverted, so it needn't be nearer the real one than the gap without.", "r²SCAN can choose the wrong magnetic order, or give one to a crystal that really has none."], "caution": "Some of these results are doubtful; see the notes after them.", "values": {"refractive_index_at_long_wavelengths": 2.37, "electronic_permittivity": 5.61, "refractive_index_at_589_nm": 2.54, "refractive_index_at_589_nm_by_polarisation": {"across c": 2.54, "along c": 2.53}, "birefringence_at_long_wavelengths": 0.006, "birefringence_at_589_nm": 0.007, "abbe_number": null, "onset_of_direct_absorption_at_1_per_μm_eV": 2.7, "onset_above_band_gap_eV": 0.65, "onset_of_direct_absorption_at_10_per_μm_eV": 2.82, "direct_absorption_at_589_nm_per_μm": 0.22, "efficiency_of_an_ideal_solar_cell_0.5_μm_thick_by_direct_absorption_percent": 11.7}, "structure": {"cell": {"a": 4.312, "c": 9.686}, "sites": [["Ag", "2c", 0.5, 0, 0], ["Sr", "1a", 0, 0, 0.3684], ["Eu", "1b", 0.5, 0.5, 0.6412], ["Te", "1a", 0, 0, 0.7998], ["Te", "1b", 0.5, 0.5, 0.2002], ["F", "2c", 0.5, 0, 0.503]], "relaxed_in": "r²SCAN", "starting_structure": "a calculated one from the Open Quantum Materials Database"}, "ground_state": {"method": "r²SCAN", "program": "dft", "energy_above_hull_meV_per_atom": 7, "magnetic_order": "ferromagnetic", "kind_of_order_is_decided_in_this_method": false}, "notes_on_the_results": {"notes": ["Spin–orbit coupling takes much of r²SCAN's gap, so this spectrum, which lacks it, may be far from the real one.", "Every transition is moved up by 1.57 eV, which makes the least direct gap 2.07 eV, as in HSE06. That is also its band gap, to within 0.02 eV.", "The transition across r²SCAN's least direct gap, at Γ, is weak: its Kane energy 2|p|²/m is 0.10 eV, as a mean over polarisations (0.15 across c and 0.00 along c). That is summed over the 2 transitions within about 0.03 eV of the lowest. The first transition at that point whose mean Kane energy is 1 eV or more lies 1.33 eV higher.", "Direct absorption that is under 1 per μm, but can still matter in a thick piece, begins at the least direct gap of 2.07 eV.", "Some polarisation reaches 1 per μm at 2.59 eV, and at 2.75 eV all of them do, a spread of 0.16 eV. By axis, it is first reached at 2.59 eV across c and 2.75 eV along c.", "Up to 9 eV, the mean ε₂, smoothed by 0.1 eV, has peaks of 2.4 at 3.0 eV and 15 at 6.4 eV.", "Light of 589 nm lies above the direct gap, so the index there is the real part of a complex one, which we haven't tested and which can change fast with the wavelength. The mean index rises by 0.1721 from 656 to 486 nm, for an Abbe number of 8.9, which doesn't count, since the crystal absorbs at or near those wavelengths.", "Sunlight (AM1.5G) offers 13.5 mA/cm² above the band gap of 2.05 eV, of which a film 500 nm thick on a mirror, with no reflection at its front, absorbs 7.3. With only the radiative loss of a perfect absorber with that gap, a film's efficiency would be 11.7%. That is as uncertain as the absorption near the edge.", "The shift exceeds the gap that it corrects, so the strength of the absorption near the edge is uncertain. Where that absorption is strong, the index is uncertain too, even at long wavelengths. In a magnet one shift for all transitions is crude, and those within an ion's own shell, which colour many such crystals, are missing. If p, d or f levels of Te form a band edge, spin–orbit coupling mixes them, which can brighten a weak or forbidden transition, though not one that parity forbids, and can shrink the spread between polarisations. r²SCAN misplaces the f levels of Eu, so the transitions from or to them are unreliable.", "The remaining notes are on the crystal's structure and ground state.", "The magnetic order is undecided, since the lowest states are too close to rank with confidence.", "The gap depends on the order: in r²SCAN and on the same k-points, another state, with opposed spins and no net moment, has a gap that is 0.10 eV wider."]}, "run_times": {"this_property": ["HSE06 single point with band energies (8 atoms, 75 k-points, bands at 5 k-points, spin-polarised): 48 s on 16 vCPUs (Intel Xeon).", "r²SCAN single point with independent-particle optics (8 atoms, 216 k-points, 111 bands, k·p interpolation between the k-points, spin-polarised): 3.3 min on 4 vCPUs (Intel Xeon).", "r²SCAN single point with independent-particle optics (8 atoms, 216 k-points, 1 k-point for the optics, 30 empty bands, spin-polarised): 1.9 min on 4 vCPUs (Intel Xeon).", "Together these used 33 vCPU-minutes."]}}